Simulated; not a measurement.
{"formula": "Ca4Sb2O", "space_group": "I4/mmm", "property": "spin–orbit splittings at the band edges", "method": {"name": "r²SCAN with spin–orbit coupling", "program": "dft", "known_error": "In our tests on 11 semiconductors with no atom heavier than tellurium, r²SCAN's split-off energies were typically 5% under the measured ones (in Carrier and Wei, arXiv:cond-mat/0403409), while its gaps are usually too narrow, and its spin splittings have had only one test against measurement (Sakano et al., arXiv:1205.3005)."}, "notes": ["The bands, and so the gap, were made self-consistent with spin–orbit coupling, with no atom moved.", "The crystal has an inversion, which with time reversal keeps every level twofold, so no band's spins are split.", "Coordinates of k are in the reciprocal axes of the conventional cell.", "The remaining notes are on the crystal's structure and ground state.", "The gap in r²SCAN+rVV10 is typically 20 to 30% too narrow, by our tests.", "With spin–orbit coupling a gap in r²SCAN+rVV10 is usually too narrow, so it needn't be nearer the real one than the gap without."], "values": {"r²SCAN_gap_without_the_coupling_eV": 1.25, "r²SCAN_gap_with_the_coupling_eV": 1.07, "valence_top_at": "Γ", "conduction_bottom_at": "zone-boundary point k = (0, 0, 1)", "valence_split_off_energy_eV": 0.56, "valence_spin_splitting_meV": 0, "valence_spin_splitting_coefficient_α_eV_Å": 0, "conduction_spin_splitting_meV": 0, "conduction_spin_splitting_coefficient_α_eV_Å": 0}, "structure": {"cell": {"a": 4.669, "c": 16.207}, "sites": [["Ca", "4c", 0, 0.5, 0], ["Ca", "4e", 0, 0, 0.1651], ["Sb", "4e", 0, 0, 0.3607], ["O", "2a", 0, 0, 0]], "relaxed_in": "r²SCAN+rVV10", "starting_structure": "a measured one from the Crystallography Open Database"}, "ground_state": {"method": "r²SCAN+rVV10", "program": "dft", "energy_above_hull_meV_per_atom": 0, "magnetic_order": "none"}, "notes_on_the_results": {"notes": ["Without the coupling, the valence edge at Γ has three levels within 19 meV. With it, the second pair of levels there lies 10 meV lower than the first, and the third 565 meV lower. That fits one threefold level which the crystal field has split, with a split-off energy of 560 meV, though the levels' orbitals weren't examined.", "Without the coupling, the conduction edge isn't a threefold level that lies clear of the other bands, so it gets no split-off energy."]}, "run_times": {"this_property": ["r²SCAN single point, 2 runs (7 atoms): 5 s (75 k-points) and 9 s (243 k-points) on 4 vCPUs (Intel Xeon).", "r²SCAN single point with band energies, 4 runs (7 atoms, 75 k-points): from 2 s (bands at 5 k-points) to 12 s (bands at 55 k-points) on 4 vCPUs, summing to 29 s.", "r²SCAN+SOC single point with band energies (7 atoms, 75 k-points, with a search for the band edges): 43 s on 16 vCPUs (AMD EPYC).", "Together these used 14 vCPU-minutes."]}}